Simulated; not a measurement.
{"series": "Capture at the (+3/+2) level of defects on a site of La in hexagonal La₂O₃", "what_changes": "the atom that is put in", "about": "These values are gathered from the members' own records, and the series may have further members that aren't given here. A pair of members is compared in the methods that have both. The methods disagree on it if two put it in opposite orders, each by more than any stated margin, and it's otherwise too close to tell if one is within that margin. Signs are counted likewise. A percentage is null where the mean size is within the margin. Agreement between methods doesn't show that they're right.", "quantities": [{"quantity": "the level above the valence band, in eV", "methods_and_checks": ["DFT, in supercells of 120 to 224 sites, with the screened hybrid HSE06, r²SCAN with 1/ε∞ of exact exchange (DD-r²SCAN), the middle-range hybrid HISS and plain r²SCAN. Each has its own band edges and its own curves, along the line between the two charges' minima. A small v is a vacancy. HSE06's levels passed their lab check, missing 55 measured ones, mostly in Si, Ge and GaN, by 0.13 eV on average (10% of the gap), while HISS's and r²SCAN's failed it. HSE06's differences within a host missed by 0.14 eV, nearly their own mean size, its only three in oxides were about 0.4 eV too shallow, and no gate oxide or silicon nitride was checked."], "members": [{"member": "C_La", "note": "Its own record has further notes. The search for starts, in HSE06 or r²SCAN, met a state well under its own lowest C_La(+3), at this charge or another, in which the host had rearranged further or another defect had formed. That state wasn't taken as a start. The search for starts, in HSE06 or r²SCAN, met a state well under its own lowest C_La(+2), at this charge or another, in which the host had rearranged further or another defect had formed. That state wasn't taken as a start.", "HSE06": 0.47, "DD-r²SCAN": 1.01, "HISS": 1.04}, {"member": "V_La", "note": "Its own record has further notes. It's outside the gap in r²SCAN.", "HSE06": 0.49, "DD-r²SCAN": 1.03, "HISS": 1.05, "r²SCAN": -0.16}, {"member": "Cr_La", "note": "Its own record has further notes.", "HSE06": 0.95, "DD-r²SCAN": 1.14, "HISS": 0.92, "r²SCAN": 0.73}, {"member": "Mn_La", "note": "Its own record has further notes. It's outside the gap in r²SCAN.", "HSE06": 0.49, "DD-r²SCAN": 1.03, "HISS": 1.04, "r²SCAN": -0.09}, {"member": "Fe_La", "note": "Its own record has further notes.", "HSE06": 0.45, "DD-r²SCAN": 0.94, "r²SCAN": 0.31}, {"member": "Co_La", "note": "Its own record has further notes. It's outside the gap in r²SCAN. The search for starts, in HSE06 or r²SCAN, met a state well under its own lowest Co_La(+3), at this charge or another, in which the host had rearranged further or another defect had formed. That state wasn't taken as a start. The search for starts, in HSE06 or r²SCAN, met a state well under its own lowest Co_La(+2), at this charge or another, in which the host had rearranged further or another defect had formed. That state wasn't taken as a start.", "HSE06": 0.49, "DD-r²SCAN": 1.02, "HISS": 1.04}, {"member": "Ni_La", "note": "Its own record has further notes. It's outside the gap in r²SCAN. The search for starts, in HSE06 or r²SCAN, met a state well under its own lowest Ni_La(+3), at this charge or another, in which the host had rearranged further or another defect had formed. That state wasn't taken as a start. The search for starts, in HSE06 or r²SCAN, met a state well under its own lowest Ni_La(+2), at this charge or another, in which the host had rearranged further or another defect had formed. That state wasn't taken as a start.", "HSE06": 0.5, "DD-r²SCAN": 0.99}]}, {"quantity": "the mean of the two charges' relaxation energies, in eV", "methods_and_checks": ["DFT, in supercells of 120 to 224 sites, with the screened hybrid HSE06, r²SCAN with 1/ε∞ of exact exchange (DD-r²SCAN), the middle-range hybrid HISS and plain r²SCAN. Each has its own band edges and its own curves, along the line between the two charges' minima. A small v is a vacancy. These missed their lab check: 20 in HSE06, mostly in GaN, were too large by 0.17 eV on average (53% of their mean), as an offset and not a factor, though changes within a host were good to 28%."], "members": [{"member": "C_La", "note": "Its own record has further notes. HSE06's rests on an extended curve.", "HSE06": 1.11, "DD-r²SCAN": 1.18, "HISS": 1.25}, {"member": "V_La", "note": "Its own record has further notes. HSE06's and r²SCAN's rest on an extended curve.", "HSE06": 1.09, "DD-r²SCAN": 1.14, "HISS": 1.2}, {"member": "Cr_La", "note": "Its own record has further notes.", "HSE06": 1.17, "DD-r²SCAN": 1.2, "HISS": 1.27, "r²SCAN": 0.98}, {"member": "Mn_La", "note": "Its own record has further notes. HSE06's and r²SCAN's rest on an extended curve.", "HSE06": 1.07, "DD-r²SCAN": 1.14, "HISS": 1.2, "r²SCAN": 0.56}, {"member": "Fe_La", "note": "Its own record has further notes. HSE06's and r²SCAN's rest on an extended curve. In HSE06 and DD-r²SCAN Fe_La(+2) changes its electronic state on the way to the conduction band, probably as its remaining hole hops to the carrier's atom.", "HSE06": 1.01, "DD-r²SCAN": 1.08, "r²SCAN": 1.05}, {"member": "Co_La", "note": "Its own record has further notes. HSE06's and r²SCAN's rest on an extended curve. In HSE06, DD-r²SCAN, HISS and r²SCAN Co_La(+2) changes its electronic state on the way to the conduction band, probably as its remaining hole hops to the carrier's atom.", "HSE06": 1.09, "DD-r²SCAN": 1.14, "HISS": 1.19}, {"member": "Ni_La", "note": "Its own record has further notes. HSE06's rests on an extended curve.", "HSE06": 1.02, "DD-r²SCAN": 1.09}]}, {"quantity": "the classical barrier to capturing an electron, in eV, where the level is in the gap and the curves give one under 2.5", "methods_and_checks": ["DFT, in supercells of 120 to 224 sites, with the screened hybrid HSE06, r²SCAN with 1/ε∞ of exact exchange (DD-r²SCAN), the middle-range hybrid HISS and plain r²SCAN. Each has its own band edges and its own curves, along the line between the two charges' minima. A small v is a vacancy. These missed their lab check: half of 16 in HSE06 were 0.12 to 2.3 eV where the measured activation energy is under 0.09, so a high one doesn't show that the real capture is slow."], "members": [{"member": "C_La", "note": "Its own record has further notes. HSE06's and HISS's rest on an extended curve."}, {"member": "V_La", "note": "Its own record has further notes. HSE06's is over 2.5."}, {"member": "Cr_La", "note": "Its own record has further notes. HSE06's and r²SCAN's rest on an extended curve."}, {"member": "Mn_La", "note": "Its own record has further notes. HSE06's is over 2.5."}, {"member": "Fe_La", "note": "Its own record has further notes. HSE06's is over 2.5. In HSE06 Fe_La(+2) changes its electronic state on the way to the conduction band, probably as its remaining hole hops to the carrier's atom."}, {"member": "Co_La", "note": "Its own record has further notes. HSE06's is over 2.5. In HSE06 Co_La(+2) changes its electronic state on the way to the conduction band, probably as its remaining hole hops to the carrier's atom."}, {"member": "Ni_La", "note": "Its own record has further notes. HSE06's is over 2.5."}]}, {"quantity": "the classical barrier to capturing a hole, in eV, where the level is in the gap and the curves give one under 2.5", "methods_and_checks": ["DFT, in supercells of 120 to 224 sites, with the screened hybrid HSE06, r²SCAN with 1/ε∞ of exact exchange (DD-r²SCAN), the middle-range hybrid HISS and plain r²SCAN. Each has its own band edges and its own curves, along the line between the two charges' minima. A small v is a vacancy. These missed their lab check: half of 16 in HSE06 were 0.12 to 2.3 eV where the measured activation energy is under 0.09, so a high one doesn't show that the real capture is slow."], "members": [{"member": "C_La", "note": "Its own record has further notes.", "HSE06": 0.09, "DD-r²SCAN": 0.0, "HISS": 0.01}, {"member": "V_La", "note": "Its own record has further notes.", "HSE06": 0.08, "DD-r²SCAN": 0.0, "HISS": 0.0}, {"member": "Cr_La", "note": "Its own record has further notes.", "HSE06": 0.01, "DD-r²SCAN": 0.0, "HISS": 0.03, "r²SCAN": 0.01}, {"member": "Mn_La", "note": "Its own record has further notes. HSE06's rests on an extended curve.", "HSE06": 0.07, "DD-r²SCAN": 0.0, "HISS": 0.0}, {"member": "Fe_La", "note": "Its own record has further notes. r²SCAN's rests on an extended curve.", "HSE06": 0.07, "DD-r²SCAN": 0.0}, {"member": "Co_La", "note": "Its own record has further notes. HSE06's rests on an extended curve.", "HSE06": 0.08, "DD-r²SCAN": 0.0, "HISS": 0.0}, {"member": "Ni_La", "note": "Its own record has further notes. HSE06's rests on an extended curve.", "HSE06": 0.06, "DD-r²SCAN": 0.0}]}]}